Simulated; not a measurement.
{"formula": "LiMnTiO4", "space_group": "C2/c", "property": "electric field gradients and quadrupole couplings", "method": {"name": "r²SCAN+U (U = 1.7 eV on Mn and 1.4 eV on Ti)", "program": "dft", "known_error": "In our tests on 74 crystals, none a known magnet or with a U, 83 quadrupole couplings lay typically 10% from the measured ones, but small ones can be far off, and in four salts with nearly degenerate d orbitals Fe's Mössbauer splittings were mostly 1.6 to 3 times too large."}, "notes": ["The gradients are for atoms at rest. Vzz is the tensor's principal value of largest size. A coupling is the size of eQVzz/h, for the isotope's tabulated quadrupole moment Q (Stone, IAEA, INDC(NDS)-0833, 2021). A site's number counts its element's sites in the structure's order.", "The gradients are those of the magnetic state, whose order, uneven filling of the orbitals or slight distortion can give a site a gradient or an asymmetry that the structure's symmetry forbids. Where it makes a site's atoms differ, the largest is given. An NQR line leaves out the hyperfine field of that order, which would split it.", "The remaining notes are on the crystal's structure and ground state.", "In our tests on oxides, the gap in r²SCAN with a U missed measured ones by 0.5 eV on average, and was about as often too wide as too narrow.", "r²SCAN+U can choose the wrong magnetic order, or give one to a crystal that really has none.", "With a U, an order of the d orbitals can distort a crystal far more than it really does."], "caution": "The crystal's structure or ground state is in some doubt; see the notes after the results.", "structure": {"cell": {"a": 8.198, "b": 8.232, "c": 5.969, "beta": 132.54}, "sites": [["Li", "4e", 0, 0.3744, 0.25], ["Mn", "4c", 0.25, 0.25, 0], ["Ti", "4a", 0, 0, 0], ["O", "8f", 0.0186, 0.2338, 0.002], ["O", "8f", 0.2189, 0.0113, 0.9567]], "relaxed_in": "r²SCAN+U (U = 1.7 eV on Mn and 1.4 eV on Ti)", "starting_structure": "a calculated one from the Materials Project"}, "values": {"sites": {"Li": {"Vzz_1e21_V_per_m2": -0.051, "asymmetry": 0.25, "isotope": "7Li", "quadrupole_coupling_size_MHz": 0.049, "highest_NQR_line_MHz": 0.025}, "Mn": {"Vzz_1e21_V_per_m2": 3.0, "asymmetry": 0.61, "Vzz_axis": "at 62° to its shortest bond (to O)", "isotope": "55Mn", "quadrupole_coupling_size_MHz": 23.9, "highest_NQR_line_MHz": 6.76}, "Ti": {"Vzz_1e21_V_per_m2": -5.57, "asymmetry": 0.53, "isotope": "49Ti", "quadrupole_coupling_size_MHz": 33.2, "highest_NQR_line_MHz": 6.92}, "O1": {"Vzz_1e21_V_per_m2": 3.71, "asymmetry": 0.53, "isotope": "17O", "quadrupole_coupling_size_MHz": 2.29, "highest_NQR_line_MHz": 0.656}, "O2": {"Vzz_1e21_V_per_m2": 2.36, "asymmetry": 0.62, "isotope": "17O", "quadrupole_coupling_size_MHz": 1.46, "highest_NQR_line_MHz": 0.411}}}, "ground_state": {"method": "r²SCAN+U", "program": "dft", "energy_above_hull_meV_per_atom": 27, "magnetic_order": "antiferromagnetic"}, "notes_on_the_results": {"notes": ["By Löwdin's projections, Mn's d orbitals hold 5.06 electrons, and dxy + dx²−y² − (dxz + dyz)/2 − dz² is +0.19, with z along the axis of Vzz. These counts move charge from anions to cations, so they compare only between sites with like neighbours, and to about 0.03 electron. A positive imbalance makes Vzz more positive, but uneven p orbitals, which aren't counted, often outweigh it.", "The remaining notes are on the crystal's structure and ground state.", "The crystal's relaxation began in space group Imma with 14 atoms in the primitive cell, and didn't keep that symmetry.", "Against the structure on which the magnetic orders were first compared, the lowest one's relaxation strains the crystal by up to 4.2% and shifts atoms by up to 0.11 Å.", "The electrons with a U may settle in several states, and this is the lowest that a search found in this cell."]}, "run_times": {"this_property": ["r²SCAN+U single point with electric field gradients (28 atoms, 180 k-points, spin-polarised): 56 s on 16 vCPUs (AMD EPYC).", "r²SCAN+U single point (28 atoms, 180 k-points, spin-polarised): 4.6 min on 16 vCPUs (Intel Xeon).", "Together these used 89 vCPU-minutes."]}}